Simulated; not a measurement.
{"formula": "Ca3PtAl3Ge2", "space_group": "P-62m", "property": "electron–phonon coupling and superconductivity", "method": {"name": "Harmonic phonons and their coupling to the electrons by linear response in PBEsol, with spin–orbit coupling, and then the isotropic Eliashberg equations, with an assumed μ* of 0.13, the conventional value (arXiv:cond-mat/9604124), which we take at the phonons' root mean square energy", "program": "dft", "known_error": "In our tests on 11 heavy superconductors it gave 0.4 to 3.4 times the measured transition temperatures, and typically 0.8 times."}, "notes": ["The mesh of phonons stands for a supercell 13 Å wide. The electrons' smearing of 0.4 eV, with which the phonons were calculated, can hide a weak charge-density wave. For the sums over the Fermi surface, the phonons and their coupling were interpolated onto a much denser mesh.", "With an eighth of the points on the mesh for the Fermi surface, λ comes out within 1%. The full mesh's density of states is within 3% of the converged one. The phonons' own mesh wasn't refined. At q = (0, 0, 0.5) and q = (0.5, 0, 0.5) in the reciprocal axes of the cell that is given, where a distortion would double the primitive cell, the phonons are merely interpolated, so an instability there could be missed.", "A transition temperature of zero means that none was found down to 0.1 K.", "It's in PBEsol since we don't run r²SCAN's linear response with spin–orbit coupling."], "caution": "Some of these results are doubtful; see the notes after them.", "values": {"electron_phonon_coupling_lambda": 0.26, "lambda_by_the_element_that_moves": {"Ca": 0.08, "Pt": 0.03, "Al": 0.09, "Ge": 0.06}, "three_lowest_branches_share_of_lambda_percent": 14, "most_strongly_coupled_share_of_the_zone_that_gives_half_of_lambda_percent": 39, "superconducting_temperature_K": 0.0, "superconducting_temperature_at_other_mu_star_K": {"0.10": 0, "0.16": 0}, "superconducting_temperature_anisotropic_K": 0.0, "sommerfeld_coefficient_with_phonon_enhancement_mJ_per_K2_per_mol_of_formula_units": 8.1, "states_of_both_spins_at_fermi_level_per_eV_per_atom": 0.3, "plasma_energy_eV": 3.1, "root_mean_square_fermi_speed_1e6_m_per_s": 0.5, "coupling_weighted_logarithmic_mean_phonon_energy_meV": 21, "coupling_weighted_root_mean_square_phonon_energy_meV": 24, "lambda_times_mean_square_phonon_energy_meV2": 160, "phonon_energy_below_which_half_of_lambda_lies_meV": 23, "highest_phonon_energy_meV": 42}, "structure": {"cell": {"a": 6.96, "c": 4.338}, "sites": [["Ca", "3f", 0.4254, 0, 0], ["Pt", "1a", 0, 0, 0], ["Al", "3g", 0.7699, 0, 0.5], ["Ge", "2d", "1/3", "2/3", 0.5]], "relaxed_in": "r²SCAN", "starting_structure": "a calculated one from the Open Quantum Materials Database"}, "ground_state": {"method": "r²SCAN", "program": "dft", "energy_above_hull_meV_per_atom": 6, "magnetic_order": "none"}, "notes_on_the_results": {"notes": ["The values aren't for the structure given, but for the one to which it relaxes again in PBEsol without spin–orbit coupling, where its volume is 2.0% smaller."]}, "run_times": {"this_property": ["PBEsol single point, 2 runs (9 atoms): 9 s (96 k-points) and 21 s (588 k-points) on 4 vCPUs (Intel Xeon).", "PBEsol relaxation (9 atoms, 243 k-points, 5 steps): 20 s on 4 vCPUs (Intel Xeon).", "PBEsol+SOC DFPT electron–phonon coupling with its ground state, Boltzmann resistivity and Eliashberg equations (9 atoms, 324 k-points, 12-point q-mesh, 6,144-point fine k- and q-mesh): 19 min on 60 vCPUs (Intel Xeon).", "Together these used 19 vCPU-hours."]}}